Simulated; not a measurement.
{"formula": "C13H10N4O4", "space_group": "P-1", "property": "electric field gradients and quadrupole couplings", "method": {"name": "r²SCAN+rVV10", "program": "dft", "known_error": "In our tests on 74 crystals, 83 quadrupole couplings of various elements lay typically 10% from the measured ones, and within 25% four times in five, though small ones can be far off."}, "notes": ["The gradients are for atoms at rest. Vzz is the tensor's principal value of largest size. A coupling is the size of eQVzz/h, for the isotope's tabulated quadrupole moment Q (Stone, IAEA, INDC(NDS)-0833, 2021). A site's number counts its element's sites in the structure's order.", "Our tests had no ²H, and no ¹⁴N in a molecule. Where water or a CH₃, NH₃ or NH₄ group turns, a measured coupling is an average, and can be far smaller.", "The remaining notes are on the crystal's structure and ground state.", "In a crystal of molecules, the gap in r²SCAN+rVV10 was typically 35 to 45% narrower than by G₀W₀ in our tests."], "caution": "Some of these results are doubtful; see the notes after them.", "values": {"sites": {"C1": {"Vzz_1e21_V_per_m2": 3.7, "asymmetry": 0.31}, "C2": {"Vzz_1e21_V_per_m2": 2.09, "asymmetry": 0.38}, "C3": {"Vzz_1e21_V_per_m2": 3.56, "asymmetry": 0.2}, "C4": {"Vzz_1e21_V_per_m2": 2.22, "asymmetry": 0.38}, "C5": {"Vzz_1e21_V_per_m2": -2.72, "asymmetry": 0.95}, "C6": {"Vzz_1e21_V_per_m2": -3.17, "asymmetry": 0.51}, "C7": {"Vzz_1e21_V_per_m2": -2.83, "asymmetry": 0.88}, "C8": {"Vzz_1e21_V_per_m2": 3.38, "asymmetry": 0.23}, "C9": {"Vzz_1e21_V_per_m2": 3.6, "asymmetry": 0.28}, "C10": {"Vzz_1e21_V_per_m2": 2.4, "asymmetry": 0.21}, "C11": {"Vzz_1e21_V_per_m2": 3.1, "asymmetry": 0.74}, "C12": {"Vzz_1e21_V_per_m2": 2.54, "asymmetry": 0.19}, "C13": {"Vzz_1e21_V_per_m2": -2.84, "asymmetry": 0.95}, "H1": {"Vzz_1e21_V_per_m2": 2.79, "asymmetry": 0.03, "isotope": "2H", "quadrupole_coupling_size_MHz": 0.193, "highest_NQR_line_MHz": 0.146}, "H2": {"Vzz_1e21_V_per_m2": 2.83, "asymmetry": 0.1, "isotope": "2H", "quadrupole_coupling_size_MHz": 0.195, "highest_NQR_line_MHz": 0.152}, "H3": {"Vzz_1e21_V_per_m2": 2.9, "asymmetry": 0.03, "isotope": "2H", "quadrupole_coupling_size_MHz": 0.2, "highest_NQR_line_MHz": 0.152}, "H4": {"Vzz_1e21_V_per_m2": 2.85, "asymmetry": 0.08, "isotope": "2H", "quadrupole_coupling_size_MHz": 0.197, "highest_NQR_line_MHz": 0.152}, "H5": {"Vzz_1e21_V_per_m2": 2.86, "asymmetry": 0.04, "isotope": "2H", "quadrupole_coupling_size_MHz": 0.198, "highest_NQR_line_MHz": 0.15}, "H6": {"Vzz_1e21_V_per_m2": 2.83, "asymmetry": 0.04, "isotope": "2H", "quadrupole_coupling_size_MHz": 0.196, "highest_NQR_line_MHz": 0.149}, "H7": {"Vzz_1e21_V_per_m2": 2.62, "asymmetry": 0.11, "isotope": "2H", "quadrupole_coupling_size_MHz": 0.181, "highest_NQR_line_MHz": 0.141}, "H8": {"Vzz_1e21_V_per_m2": 2.75, "asymmetry": 0.21, "isotope": "2H", "quadrupole_coupling_size_MHz": 0.19, "highest_NQR_line_MHz": 0.152}, "H9": {"Vzz_1e21_V_per_m2": 2.84, "asymmetry": 0.08, "isotope": "2H", "quadrupole_coupling_size_MHz": 0.196, "highest_NQR_line_MHz": 0.151}, "H10": {"Vzz_1e21_V_per_m2": 2.82, "asymmetry": 0.05, "isotope": "2H", "quadrupole_coupling_size_MHz": 0.195, "highest_NQR_line_MHz": 0.149}, "O1": {"Vzz_1e21_V_per_m2": -22.1, "asymmetry": 0.7, "isotope": "17O", "quadrupole_coupling_size_MHz": 13.7, "highest_NQR_line_MHz": 3.8}, "O2": {"Vzz_1e21_V_per_m2": -21.9, "asymmetry": 0.73, "isotope": "17O", "quadrupole_coupling_size_MHz": 13.5, "highest_NQR_line_MHz": 3.74}, "O3": {"Vzz_1e21_V_per_m2": -22.1, "asymmetry": 0.7, "isotope": "17O", "quadrupole_coupling_size_MHz": 13.7, "highest_NQR_line_MHz": 3.8}, "O4": {"Vzz_1e21_V_per_m2": -21.7, "asymmetry": 0.77, "isotope": "17O", "quadrupole_coupling_size_MHz": 13.4, "highest_NQR_line_MHz": 3.69}, "N1": {"Vzz_1e21_V_per_m2": -2.51, "asymmetry": 0.17, "Vzz_axis": "at 61° to its shortest bond (to O)", "isotope": "14N", "quadrupole_coupling_size_MHz": 1.24, "highest_NQR_line_MHz": 0.982}, "N2": {"Vzz_1e21_V_per_m2": -2.35, "asymmetry": 0.28, "Vzz_axis": "at 60° to its shortest bond (to O)", "isotope": "14N", "quadrupole_coupling_size_MHz": 1.16, "highest_NQR_line_MHz": 0.952}, "N3": {"Vzz_1e21_V_per_m2": -6.32, "asymmetry": 0.4, "Vzz_axis": "at 90° to the line to its nearest atom, an H", "isotope": "14N", "quadrupole_coupling_size_MHz": 3.13, "highest_NQR_line_MHz": 2.66}, "N4": {"Vzz_1e21_V_per_m2": -6.39, "asymmetry": 0.46, "Vzz_axis": "at 54° to its shortest bond (to C)", "isotope": "14N", "quadrupole_coupling_size_MHz": 3.16, "highest_NQR_line_MHz": 2.73}}}, "structure": {"cell": {"a": 7.472, "b": 8.648, "c": 10.096, "alpha": 75.79, "beta": 74.63, "gamma": 76.84}, "sites": [["C", "2i", 0.0333, 0.0718, 0.2389], ["C", "2i", 0.0616, 0.7271, 0.005], ["C", "2i", 0.0794, 0.3, 0.0463], ["C", "2i", 0.1104, 0.9539, 0.8111], ["C", "2i", 0.1269, 0.2002, 0.167], ["C", "2i", 0.1609, 0.854, 0.9329], ["C", "2i", 0.2575, 0.5063, 0.5599], ["C", "2i", 0.2903, 0.5601, 0.6689], ["C", "2i", 0.3187, 0.3465, 0.5427], ["C", "2i", 0.3799, 0.4501, 0.7654], ["C", "2i", 0.3731, 0.7891, 0.0892], ["C", "2i", 0.4075, 0.237, 0.6401], ["C", "2i", 0.4355, 0.2862, 0.7546], ["H", "2i", 0.0721, -0.0065, 0.332], ["H", "2i", 0.0895, 0.6514, 0.1026], ["H", "2i", 0.1559, 0.3972, 0.9918], ["H", "2i", 0.1832, 0.0542, 0.7565], ["H", "2i", 0.2463, 0.6862, 0.6768], ["H", "2i", 0.2969, 0.309, 0.4546], ["H", "2i", 0.3231, 0.6743, 0.1311], ["H", "2i", 0.3633, 0.9875, 0.932], ["H", "2i", 0.4052, 0.4905, 0.8512], ["H", "2i", 0.4594, 0.1124, 0.6283], ["O", "2i", 0.09, 0.7568, 0.4856], ["O", "2i", 0.1399, 0.5742, 0.3601], ["O", "2i", 0.3324, 0.1339, 0.3143], ["O", "2i", 0.3533, 0.3492, 0.1508], ["N", "2i", 0.1565, 0.6197, 0.4623], ["N", "2i", 0.2798, 0.2297, 0.2141], ["N", "2i", 0.3033, 0.886, 0.9808], ["N", "2i", 0.4893, 0.8307, 0.1429]], "relaxed_in": "r²SCAN+rVV10", "starting_structure": "a measured one from the Crystallography Open Database"}, "ground_state": {"method": "r²SCAN+rVV10", "program": "dft", "energy_above_hull_meV_per_atom": 418, "magnetic_order": "none"}, "notes_on_the_results": {"notes": ["By Löwdin's projections, N1's p orbital along the axis of Vzz holds 1.13 electrons, and the two across it 1.06 each on average; N3's p orbital along the axis of Vzz holds 1.54 electrons, and the two across it 1.24 each on average; N4's p orbital along the axis of Vzz holds 1.55 electrons, and the two across it 1.21 each on average. These counts move charge from anions to cations, so they compare only between sites with like neighbours, and to about 0.03 electron. In our tests such counts followed large changes of a gradient, but not always those of about 10%.", "Where the asymmetry is near 1, Vzz's sign and axis say little.", "The remaining notes are on the crystal's structure and ground state.", "Its volume ends 8% smaller than in the measured structure from which it began. The calculation leaves out thermal and zero-point expansion."]}, "run_times": {"this_property": ["r²SCAN+rVV10 single point with electric field gradients (62 atoms, 75 k-points): 35 s on 16 vCPUs (Intel Xeon).", "r²SCAN+rVV10 single point (62 atoms, 75 k-points): 58 s on 16 vCPUs (Intel Xeon).", "Together these used 25 vCPU-minutes."]}}